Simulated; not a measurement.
{"formula": "BOS", "space_group": "P1", "property": "spin–orbit splittings at the band edges", "method": {"name": "r²SCAN with spin–orbit coupling", "program": "our DFT code", "known_error": "In our tests on 11 semiconductors with no atom heavier than tellurium, r²SCAN's split-off energies were typically 5% under the measured ones (in Carrier and Wei, arXiv:cond-mat/0403409), while its gaps are usually too narrow, and its spin splittings have had only one test against measurement (Sakano et al., arXiv:1205.3005)."}, "notes": ["The bands, and so the gap, were made self-consistent with spin–orbit coupling, with no atom moved.", "Coordinates of k are in the reciprocal axes of the conventional cell.", "The remaining notes are on the crystal's structure and ground state.", "The gap in r²SCAN+rVV10 is typically 20 to 30% too narrow, by our tests."], "structure": {"cell": {"a": 4.812, "b": 4.706, "c": 5.121, "alpha": 68.97, "beta": 62.82, "gamma": 60.17}, "sites": [["B", "1a", 0, 0, 0], ["B", "1a", 0.4786, 0.0149, 0.0119], ["O", "1a", 0.2384, 0.8828, 0.1325], ["O", "1a", 0.7378, 0.8992, 0.1175], ["S", "1a", 0.0418, 0.3158, 0.6628], ["S", "1a", 0.4351, 0.3567, 0.6954]], "relaxed_in": "r²SCAN+rVV10", "starting_structure": "a calculated one from the Alexandria database"}, "values": {"r²SCAN_gap_without_the_coupling_eV": 1.38, "r²SCAN_gap_with_the_coupling_eV": 1.38, "valence_top_at": "zone-boundary point k = (0, 0.5, 0.5)", "conduction_bottom_at": "zone-boundary point k = (0.5, 0, 0.5)", "valence_spin_splitting_meV": 0, "valence_spin_splitting_coefficient_α_eV_Å": "under 0.05", "conduction_spin_splitting_meV": 0, "conduction_spin_splitting_coefficient_α_eV_Å": "under 0.05"}, "ground_state": {"method": "r²SCAN+rVV10", "program": "our DFT code", "energy_above_hull_meV_per_atom": 86, "magnetic_order": "none"}, "repeats": [{"of": "a study of the band edges with spin–orbit coupling", "report": ["VASP calculated the crystal again in r²SCAN with spin–orbit coupling, self-consistently and with no atom moved. VASP's levels were taken at the k-points of our DFT code's edges. The bands without the coupling are our DFT code's, and so is the finding of which levels have opposed spins.", "Band gap with the coupling: 1.38 eV, indirect, from the zone-boundary point k = (0, 0.5, 0.5) to the zone-boundary point k = (0.5, 0, 0.5). Here k is in the reciprocal axes of the conventional cell.", "Without the coupling, neither edge is a threefold level that lies clear of the other bands, so no split-off energy is given.", "Spins at the valence edge: the band's two branches lie within 1 meV of each other. Near the zone-boundary point k = (0, 0.5, 0.5) they have no splitting that is linear in k, or one with a coefficient under 0.05 eV Å. The fit gives about 0.012, which is too small for this tool to resolve.", "Spins at the conduction edge: the band's two branches lie within 1 meV of each other. Near the zone-boundary point k = (0.5, 0, 0.5) they have no splitting that is linear in k, or one with a coefficient under 0.05 eV Å. The fit gives about 0.043, which is too small for this tool to resolve."]}], "notes_on_the_results": {"notes": ["Without the coupling, neither edge is a threefold level that lies clear of the other bands, so no split-off energy is given.", "Spins at the valence edge: the band's two branches lie within 1 meV of each other. Near the zone-boundary point k = (0, 0.5, 0.5) they have no splitting that is linear in k, or one with a coefficient under 0.05 eV Å. The fit gives about 0.007, which is too small to be resolved here.", "Spins at the conduction edge: the band's two branches lie within 1 meV of each other. Near the zone-boundary point k = (0.5, 0, 0.5) they have no splitting that is linear in k, or one with a coefficient under 0.05 eV Å. The fit gives about 0.046, which is too small to be resolved here."]}, "run_times": {"this_property": ["Our DFT code, r²SCAN single point, 2 runs (6 atoms): 8 s (100 k-points) and 17 s (448 k-points) on 4 vCPUs (AMD EPYC).", "Our DFT code, r²SCAN single point with band energies, 3 runs (6 atoms, 100 k-points): from 9 s (bands at 30 k-points) to 20 s (bands at 374 k-points) on 4 vCPUs (AMD EPYC), summing to 42 s.", "Our DFT code, r²SCAN+SOC single point with band energies (6 atoms, 100 k-points, with a search for the band edges over many further k-points): 12 s on 16 vCPUs (AMD EPYC).", "Together these used 7.7 vCPU-minutes."]}}